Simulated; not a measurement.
{"formula": "W2FeB2", "space_group": "P4/mbm", "property": "Bader charges", "method": {"name": "r²SCAN, with Bader's analysis of the density", "program": "our DFT code", "known_error": "In our tests on over 100 crystals, our DFT code's and VASP's mean charges of an element differed by 0.01 e in the median, and by about 0.3 e at most, in perchlorates, where our DFT code's match a calculation with all the electrons."}, "notes": ["A Bader charge is not an oxidation state: in a salt it's usually smaller, and in an alloy it also counts how the atoms share the space.", "Our own script averages the atoms' charges, and gives any maximum of the density on a bond between two like atoms of a non-metal or metalloid to those atoms.", "Electrons between the atoms, as in an electride, count as an atom's unless the density has a maximum there.", "The values leave out spin–orbit coupling.", "The remaining notes are on the crystal's structure and ground state.", "r²SCAN can give a metal moments that are too large, or that the real one lacks, and can choose the wrong order."], "values": {"mean_charges_e": {"W": 0.84, "Fe": 0.26, "B": -0.97}, "mean_basin_volumes_Å3": {"W": 12.9, "Fe": 9.8, "B": 8.5}}, "structure": {"cell": {"a": 5.787, "c": 3.141}, "sites": [["W", "4g", 0.178, 0.678, 0], ["Fe", "2b", 0, 0, 0.5], ["B", "4h", 0.3883, 0.8883, 0.5]], "relaxed_in": "r²SCAN", "starting_structure": "a calculated one from the Materials Project"}, "ground_state": {"method": "r²SCAN", "program": "our DFT code", "energy_above_hull_meV_per_atom": 0, "magnetic_order": "antiferromagnetic"}, "run_times": {"this_property": ["Our DFT code, r²SCAN single point with Bader charges (20 atoms, 400 k-points, spin-polarised): 40 s on 16 vCPUs (AMD EPYC)."]}}